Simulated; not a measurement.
{"formula": "Ra2In2O5", "space_group": "Ima2", "property": "point defect", "of": {"defect": "interstitial O"}, "method": {"name": "HSE06 supercell at one k-point, with the atoms held where r²SCAN left them after a search in PBEsol, and corrected for its size", "program": "VASP 6.6.1, with our DFT code for the band gap and the permittivities, and pydefect 0.10.1 for the correction", "known_error": "This sort of defect wasn't checked systematically, but donors' levels deeper than 0.1 eV were 0.3 eV from measured ones on average, and anion vacancies' 0.5 eV; it binds localised holes less deeply than our study in r²SCAN, by up to 2 eV in the widest gaps."}, "notes": ["Charges from +2 to −2 were calculated, in a supercell of 72 atoms whose images lie 9.5 Å apart. There, at one mean-value k-point, away from Γ, VASP relaxed 16 defect structures with PBEsol, and then, with r²SCAN, the best at each charge that the defect held. A relaxation stops, often at its first step in the second functional, once it is predicted to gain under 4 meV more in the first or 8 meV in the second, and that gain is counted. One that runs out of steps may have up to 50 meV left. The size correction (after Kumagai and Oba) uses a static permittivity of 13.5 to 16.4 by axis.", "VASP then ran HSE06 on four of the defect's structures and on the perfect cell, with the atoms held. Those are the states that were stable in r²SCAN or might become so, and the hybrid hasn't tested any other charge. The valence-band top is the perfect cell's highest level, moved by r²SCAN's step from its k-point to the true top, and the gap of 1.9 eV is HSE06's by our DFT code. These values leave out spin–orbit coupling, which hardly changes the ground state's gap.", "Each charge's spin was chosen at a k-point that splits degenerate levels, and in PBEsol unless another came close there, so a higher one may be the true one. Only its likeliest places were calculated, so a lower one may have been missed. Only the nearest neighbours are listed, so longer bonds may be left out.", "The remaining notes are on the crystal's structure and ground state.", "Nearly all the compounds of Ra from which the hull is built are copies of like elements' compounds, so a missing competing phase is likelier than usual.", "The gap of an oxide of Zn, Cd, In or tetravalent Sn in r²SCAN is often half the real one."], "caution": "Some of these results are doubtful; see the notes after them.", "structure": {"cell": {"a": 16.945, "b": 6.203, "c": 6.092}, "sites": [["Ra", "8c", 0.1112, 0.0101, 0], ["In", "4a", 0, 0, 0.4961], ["In", "4b", 0.25, 0.5599, 0.0163], ["O", "4b", 0.25, 0.6521, 0.3433], ["O", "8c", 0.0064, 0.7459, 0.2497], ["O", "8c", 0.1366, 0.0491, 0.4784]], "relaxed_in": "r²SCAN", "starting_structure": "a guess, made by putting other elements into another crystal's structure, with its cell estimated from like compounds, by learned potentials and a fit to DFT's volumes"}, "values": {"host_band_gap_eV": 1.89, "stable_charges": [0, -1, -2], "transition_levels": [{"charges": "0/-1", "above_valence_band_eV": null, "below_conduction_band_eV": null}, {"charges": "-1/-2", "above_valence_band_eV": 0.74, "below_conduction_band_eV": 1.15}]}, "ground_state": {"method": "r²SCAN", "program": "our DFT code", "energy_above_hull_meV_per_atom": 10, "magnetic_order": "none"}, "notes_on_the_results": {"notes": ["A carrier that is widely spread in r²SCAN isn't shown to be localised in the hybrid. In so small a cell its exchange with itself and the size correction then make its level too deep, so that isn't settled. In our tests such acceptors came out 0.15 to 0.35 eV deeper than measured.", "As the Fermi level rises through the gap, the defect's charge goes from 0 to −1, then −2. (0/−1) isn't settled, and came out 0.45 eV above the valence-band top and 1.43 eV below the conduction-band bottom. (−1/−2) lies 0.74 eV above the valence-band top and 1.15 eV below the conduction-band bottom. No positive state was found to be stable in the gap.", "Counting from the valence-band top, the study from r²SCAN's energies, in the same gap, has (0/−1) not settled; (−1/−2) at 1.05 eV. That study's energy at a charge of −1 isn't plain r²SCAN's, whose self-interaction tends to spread a carrier. The trapped hole's energy is taken from its orbital, as calculated in the same structure without that carrier.", "At a charge of −2, it has 2 In at 2.16 to 2.19 Å and 2 Ra at 2.83 Å. At a charge of −1, with one unpaired electron and 73% of the atoms' spin on one O, it has 2 In at 2.20 to 2.35 Å and 2 Ra at 3.01 Å. At a charge of 0, it has 1 O at 1.53 Å.", "At a charge of 0, HSE06 leaves a force of 0.7 eV/Å, net of any in the perfect cell, on an atom, so that state might gain up to some tenths of an eV by relaxing. With self-interaction taken out, the study in r²SCAN traps a hole 1.05 eV from the valence-band top, at a charge of −1. Methods can differ by half an eV or more on such a carrier, even on one structure."]}, "run_times": {"this_property": ["Our DFT code, r²SCAN single point (18 atoms, 32 k-points): 44 s on 4 vCPUs (Intel Xeon).", "Our DFT code, HSE06 single point with band energies (18 atoms, 32 k-points, bands at 1 k-point): 2.8 min on 32 vCPUs (Intel Xeon).", "Our DFT code, r²SCAN single point with band energies (18 atoms, 64 k-points, bands at 4 k-points): 84 s on 4 vCPUs (Intel Xeon).", "Our DFT code, r²SCAN DFPT Γ-point phonons, permittivity and Born charges with their ground state (18 atoms, 75 k-points, 192-point k-mesh for the field's response in a reduced basis): 44 min on 16 vCPUs (Intel Xeon).", "pydefect, finite-size charge corrections, 25 runs: 2 to 5 s each on 4 vCPUs, summing to 68 s.", "Its runs, timed or not, include those on the perfect crystal, and the semilocal search for the defect's structures."]}}